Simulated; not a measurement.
{"formula": "Ag2Au2Sn", "space_group": "P4/mbm", "property": "Mössbauer parameters", "of": {"nucleus": "197Au"}, "method": {"name": "r²SCAN", "program": "dft", "known_error": "Those of linear gold(I) were 11 to 38% too small, and those of square-planar gold(III) up to 1.9 mm/s off, most of all where the measured one is near zero."}, "notes": ["Spin–orbit coupling is left out, which can move the gradients at and beside Au and Sn. In our tests it moved some heavy elements' by next to nothing, and Bi's in Bi₂Se₃ by over half.", "Where the asymmetry is near 1, the signs and Vzz's axis say little."], "values": {"sites": {"Au": {"isomer_shift_mm_per_s": null, "quadrupole_splitting_mm_per_s": -0.91, "Vzz_1e21_V_per_m2": -7.75, "asymmetry": 0.82, "Vzz_axis": "at right angles to c (towards a neighbouring Au)"}}}, "structure": {"cell": {"a": 7.442, "c": 3.532}, "sites": [["Ag", "4g", 0.1566, 0.6566, 0], ["Au", "4h", 0.3603, 0.8603, 0.5], ["Sn", "2b", 0, 0, 0.5]], "relaxed_in": "r²SCAN", "starting_structure": "a calculated one from the Alexandria database"}, "ground_state": {"method": "r²SCAN", "program": "dft", "energy_above_hull_meV_per_atom": 90, "magnetic_order": "none"}, "notes_on_the_results": {"notes": ["The parameters are for atoms at rest. Velocities are for the γ ray of 77.3 keV. The splitting has the sign of eQVzz, for the ground level's tabulated quadrupole moment Q of +547 mb (Stone, IAEA, INDC(NDS)-0833, 2021).", "At Au the isomer shift comes out as +1.98 mm/s.", "By Löwdin's projections in the DFT code, Au's d orbitals hold 9.76 electrons, and dxy + dx²−y² − (dxz + dyz)/2 − dz² is −0.01, with z along the axis of Vzz. These counts move charge from anions to cations, so they compare only between sites with like neighbours, and to about 0.03 electron. A positive imbalance makes Vzz more positive, but uneven p orbitals, which aren't counted, often outweigh it.", "The isomer shift is against a source in Pt, from the density at the nucleus by a straight line that is fitted to the measured shifts of 12 sites. It misses those by nearly a fifth of their range, so the shift isn't given as a value."]}, "run_times": {"this_property": ["r²SCAN single point with electric field gradients (10 atoms, 2,106 k-points): 2.0 min on 4 vCPUs (Intel Xeon).", "r²SCAN single point with electric field gradients on a coarser k-mesh as a check (10 atoms, 980 k-points): 27 s on 4 vCPUs (Intel Xeon).", "r²SCAN single point (10 atoms, 448 k-points): 27 s on 4 vCPUs (Intel Xeon).", "Together these used 12 vCPU-minutes."]}}